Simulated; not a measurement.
{"formula": "AsPS4", "space_group": "P-1", "property": "relaxed structure and formation energy", "method": {"name": "r²SCAN+rVV10", "program": "dft", "known_error": "On crystals of molecules or chains in our tests, it missed measured formation enthalpies by 0.07 eV per atom and volumes by 3% on average. Its competing phases and elements may have used any of our builds. Put on one zero, their energies agreed within 0.13 meV per atom in nine of ten, but about one magnetic run in fifty ended in another state."}, "notes": ["A learned potential took the relaxation's first steps, and DFT finished it. No distortion of lower symmetry was looked for, except any that an order of spins or orbitals brings, so the crystal may be unstable against one.", "The hull is built from a list of measured and predicted phases of these elements, in the same method. Most of those were relaxed by a learned potential and then loosely by DFT, which in a few left the potential's cell as it was.", "A label such as As1 counts that element's sites, in the structure's order.", "Our list of phases has no other structure of this formula, so none was compared.", "The gap in r²SCAN+rVV10 is typically 20 to 30% too narrow, by our tests."], "structure": {"cell": {"a": 6.084, "b": 12.941, "c": 22.266, "alpha": 89.9, "beta": 89.97, "gamma": 88.67}, "sites": [["As", "2i", 0.13, 0.0205, 0.1805], ["As", "2i", 0.1463, 0.7188, 0.4206], ["As", "2i", 0.157, 0.5116, 0.1493], ["As", "2i", 0.3433, 0.5195, 0.6802], ["As", "2i", 0.3566, 0.219, 0.9207], ["As", "2i", 0.3663, 0.0113, 0.6494], ["P", "2i", 0.1144, 0.0599, 0.3227], ["P", "2i", 0.1329, 0.7043, 0.0578], ["P", "2i", 0.1424, 0.4865, 0.3691], ["P", "2i", 0.3556, 0.5585, 0.8226], ["P", "2i", 0.3725, 0.2044, 0.5583], ["P", "2i", 0.384, 0.9869, 0.869], ["S", "2i", 0.0435, 0.9165, 0.3], ["S", "2i", 0.0529, 0.7424, 0.1412], ["S", "2i", 0.059, 0.5919, 0.3081], ["S", "2i", 0.1352, 0.5929, 0.6038], ["S", "2i", 0.1432, 0.5781, 0.894], ["S", "2i", 0.1476, 0.2944, 0.9962], ["S", "2i", 0.1567, 0.3009, 0.5125], ["S", "2i", 0.1696, 0.8605, 0.6495], ["S", "2i", 0.1791, 0.8696, 0.8443], ["S", "2i", 0.2075, 0.6348, 0.7504], ["S", "2i", 0.2541, 0.1366, 0.2504], ["S", "2i", 0.2339, 0.0564, 0.943], ["S", "2i", 0.2347, 0.0589, 0.5562], ["S", "2i", 0.2853, 0.5564, 0.443], ["S", "2i", 0.2847, 0.5587, 0.0561], ["S", "2i", 0.3248, 0.0791, 0.394], ["S", "2i", 0.331, 0.0922, 0.1035], ["S", "2i", 0.3401, 0.7997, 0.0114], ["S", "2i", 0.3485, 0.7939, 0.4962], ["S", "2i", 0.3595, 0.3696, 0.3444], ["S", "2i", 0.3697, 0.361, 0.1496], ["S", "2i", 0.4411, 0.4152, 0.7999], ["S", "2i", 0.4489, 0.2416, 0.6419], ["S", "2i", 0.4568, 0.0918, 0.8077]], "relaxed_in": "r²SCAN+rVV10", "before_relaxation": {"source": "a guess, made by putting other elements into another crystal's structure, and relaxing or resizing it with learned potentials", "space_group": "P-1", "cell": {"a": 6.165, "b": 13.44, "c": 23.099, "alpha": 89.85, "beta": 89.96, "gamma": 88.45}, "sites": [["As", "2i", 0.1228, 0.0141, 0.182], ["As", "2i", 0.1421, 0.7182, 0.4165], ["As", "2i", 0.1554, 0.5171, 0.1511], ["As", "2i", 0.3465, 0.5144, 0.6822], ["As", "2i", 0.3611, 0.2185, 0.9168], ["As", "2i", 0.3725, 0.0175, 0.6515], ["P", "2i", 0.1073, 0.0527, 0.3214], ["P", "2i", 0.1284, 0.7057, 0.062], ["P", "2i", 0.1387, 0.492, 0.3662], ["P", "2i", 0.3569, 0.5524, 0.8216], ["P", "2i", 0.3775, 0.2062, 0.5625], ["P", "2i", 0.3918, 0.9918, 0.8665], ["S", "2i", 0.0409, 0.9145, 0.3008], ["S", "2i", 0.0533, 0.744, 0.1419], ["S", "2i", 0.0589, 0.5919, 0.3068], ["S", "2i", 0.1346, 0.5872, 0.6101], ["S", "2i", 0.1393, 0.5743, 0.8883], ["S", "2i", 0.1489, 0.288, 0.9899], ["S", "2i", 0.1572, 0.2955, 0.518], ["S", "2i", 0.1747, 0.8734, 0.6498], ["S", "2i", 0.1831, 0.881, 0.8442], ["S", "2i", 0.224, 0.6275, 0.7503], ["S", "2i", 0.2316, 0.1276, 0.25], ["S", "2i", 0.256, 0.06, 0.9395], ["S", "2i", 0.2559, 0.063, 0.5603], ["S", "2i", 0.2658, 0.5598, 0.4393], ["S", "2i", 0.2658, 0.5622, 0.0598], ["S", "2i", 0.3223, 0.0736, 0.3881], ["S", "2i", 0.3258, 0.0872, 0.1097], ["S", "2i", 0.3396, 0.7946, 0.0176], ["S", "2i", 0.3456, 0.7879, 0.4895], ["S", "2i", 0.36, 0.381, 0.3437], ["S", "2i", 0.3703, 0.3732, 0.1498], ["S", "2i", 0.4392, 0.4143, 0.8012], ["S", "2i", 0.4488, 0.2444, 0.6424], ["S", "2i", 0.4604, 0.0917, 0.8071]]}}, "values": {"formation_energy_eV_per_atom": -0.238, "energy_above_hull_meV_per_atom": 0, "cohesive_energy_eV_per_atom": 3.39, "band_gap_eV": 2.46, "gap_is_direct": true, "least_direct_gap_eV": 2.46, "density_g_per_cm3": 2.66, "volume_Å3_per_atom": 24.34, "magnetic_order": "none", "dimensions_of_bonding": 1, "is_polar": false, "nearest_neighbours_Å": {"P–S": 1.98, "As–S": 2.3}, "neighbours": {"As1, As2, As3, As4, As5 and As6": "3 S at 2.30 to 2.40 Å [AsS₃ trigonal pyramid]", "P1, P2, P3, P4, P5 and P6": "4 S at 1.98 to 2.09 Å", "S1, S2, S3, S22, S23 and S24": "1 P at 1.98 Å", "S4, S5, S6, S7, S8, S9, S10, S11, S12, S13, S14, S15, S16, S17, S18, S19, S20 and S21": "1 P at 2.06 to 2.09 Å and 1 As at 2.30 to 2.40 Å (P–S–As 91 to 96°)"}, "lowest_mixture_of_other_formulas": [{"formula": "As2P2S7", "space_group": "P2_1/c", "share_of_atoms": 0.917, "formation_energy_eV_per_atom": -0.235, "structure_is_from": "the Materials Project"}, {"formula": "S", "share_of_atoms": 0.083}], "energy_above_that_mixture_meV_per_atom": -23}, "notes_on_the_results": {"notes": ["Through its 3 S, each As shares corners with 3 P. Through its 4 S, each P shares corners with 3 As.", "The strongest bonds, judged by their lengths, form chains, and the shortest contact between those is S–S at 3.41 Å.", "The formation energy is relative to grey As, black P (measured enthalpies usually start from red P or else from white P, which lies higher) and orthorhombic S₈.", "The relaxed crystal is itself among the listed phases, one built by analogy with a form of SbPS₄.", "No moments survive from a start with parallel spins.", "The band gap is direct, at the zone-boundary point k = (0.5, 0, 0). The valence bands are as high at a point near k = (0.29, 0, −0.17), to within 0.01 eV. Here k is in the reciprocal axes of the conventional cell."]}, "run_times": {"relaxation_and_ground_state": ["The learned potential PET-MAD, first guess at the structure, which DFT may not use (72 atoms): 33 s on 4 vCPUs (Intel Xeon).", "r²SCAN+rVV10 single point (72 atoms, 6 k-points, spin-polarised): 31 s on 16 vCPUs (AMD EPYC).", "r²SCAN+rVV10 relaxation, 2 runs (72 atoms): 41 s (24 k-points, 2 steps) and 1.8 min (6 k-points, 17 steps) on 16 vCPUs (AMD EPYC).", "r²SCAN+rVV10 single point with band energies, 3 runs (72 atoms, 6 k-points): from 32 s (bands at 15 k-points) to 47 s (bands at 32 k-points) on 16 vCPUs (AMD EPYC), summing to 2.0 min.", "Together these used 83 vCPU-minutes."]}}